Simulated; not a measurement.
{"film": "Mo", "face": "Mo(110)", "precursor": "Mo(CO)6", "co_reactants": ["chd"], "abbreviations": {"chd": "1,3-cyclohexadiene, C6H8"}, "about": "A calculated cycle of thermal atomic layer deposition (ALD), in growth on one face of the film itself, so it says nothing of nucleation on another material. Its values are calculated, and use a measurement only where they say so. The precursor and the process may never have been tried, and volatility wasn't calculated. * marks an adsorbed species, (g) a gas and (s) a solid. Formulas show which atoms are joined, and no multiple bonds.", "caveat": "In rev-vdW-DF2's tests of this slab with Cl, CO and an adatom, a finer k-mesh than the energies' moved an energy of adsorption by up to 0.03 eV (1.5%), a wider cell (where the site was the same) by 0.02 eV (0.8%), and more held layers by 0.02 eV (0.9%), where the percentages are of those energies' mean size. ", "series": ["Thermal ALD on Mo(110) with chd, in which the metal's precursor changes", "Thermal ALD on Mo(110) from Mo(CO)6, in which the co-reactant changes", "Thermal ALD from Mo(CO)6 and chd, in which the film or its face changes"], "conditions": "Mo(CO)6 at 10 Pa for 2 s, then chd at 100 Pa for 10 s, each followed by 5 s in vacuum.", "method": {"slab": "The slab was cut from the crystal at rev-vdW-DF2's lattice (a = 3.149 Å), and is 6.7 Å thick, with its lowest 50% of atoms held.", "dft": "Plane-wave PAW DFT in our DFT code. Each adsorbed fragment and each step was calculated alone on a slab about 11 to 14 Å wide. Learned potentials proposed poses and paths, and rev-vdW-DF2 gave the structures and the adsorbates' harmonic vibrations. r²SCAN+rVV10, optB88-vdW and RPBE are single points on those. optB88-vdW is close kin to rev-vdW-DF2, so their agreement shows little. RPBE has no dispersion, and can leave a molecule unbound on those structures, which acts as a false barrier to its landing, so its kinetics means little for bulky precursors.", "network": "The steps were listed by rule: the loss of each ligand, the scissions of small fragments, chosen transfers of H and of ligands, and the ways to volatile products. A step outside that list may be faster. A metal complex or silane that any of our cycles doses is taken only in the pose in which it lands, even where a step makes it on the face. Some have a form that is lower by 0.2 to about 2 eV, so such a step can be far too slow. A larger ligand breaks down only by the one or two routes that a rough search with the learned potential PET-MAD found easiest, and takes H in one order. That choice matters: for one Ru precursor, adding other cycles' carbon fragments cut the growth 7 to 600 times, and the precursor's own deposition thousands of times.", "rates": "Harmonic transition-state theory, on the adsorbates' own modes less a saddle's lowest, with those under 50 cm⁻¹ raised to that, and ideal gases with their full entropy. There's no tunnelling, and equivalent paths count once. Diffusion and a molecule's landing in its adsorbed state are assumed to have no barrier. An atom joins or leaves a solid, with no barrier, as a bare adatom. On a flat face a lone one usually lies well above the solid, so the last ligand may leave more easily at a real step or island. A metal atom can also do so with one of the face's O, as at a kink, and in a further run with one halogen. Either can give etching, which may or may not be real. Where DFT's layers of a compound film's own elements, or of Al or Zn, gather into islands, atoms also pass straight between those and the solids, which can speed etching as well as growth, though a step's values are a lone adatom's. Other atoms first have to leave theirs.", "simulation": "Our own mean-field rate equations, with 15 sites a nm² and nothing fitted to measurements, ran from the clean face for up to 100 cycles. Residues can go on building up for thousands, so even a growth that isn't marked as still changing may later fall, or stop. By-products never return, one with a metal, Si or B but no C or H leaves no faster than its vapour pressure in that functional allows (where it isn't also a reactant, and the calculated solids and 100 Pa of O2 can make it up; RPBE's is often many powers of ten above the others', and can give false etching), and the face keeps its structure. In a cycle, residues stay on top and block the face, and a solid that their chemical potentials favour is only noted. The precursor was also run by itself, on the steps that all its cycles on this face share, and once more with its metal's carbides, nitrides, oxides and phosphides free to grow and one atomic layer of the film within reach. Any carbon of its own can also become graphite, with no barrier, in a third such run, and in no other. In those three its own O, and its N except on a nitride, are crowded as its other fragments are. No other solid has a surface of its own, so the model can miss the growth of an oxide that ends a real window. The cycles ended sooner only where they repeated exactly, or were very slow to integrate. Any others are marked as still changing if their deposit varied by over 5% plus 0.005 atoms a nm² in the last 30, unless they swing. A swing's mean can depend on the time steps. Bare foreign adatoms that are under 1e-20 a site name no solid, unless the face also holds islands of them, or bare carbon chains.", "crowding": "A fragment's binding weakens as in DFT's layers of it, or of one with the same two or more atoms other than H, and steeply beyond the densest, which a small cell can make too sharp for a large ligand. Any other, and NH3, is raised by the layer's spreading pressure times its van der Waals footprint, and if it's volatile by at most its binding. Any attraction in DFT's layers is left out, unless single atoms gather into islands. A gas with a calculated vapour pressure counts as volatile above 1e-4 Pa, a sharp switch that can itself start or stop the growth. Only this cycle's own layers lend their curves, so another cycle on this face may crowd the same fragment differently. A molecule that may lie on top of the layer takes almost no room, so one that evaporates slowly can pile up past a layer. A metal complex's saddle is raised as its reactants are, and any other by the mean of its two sides. There are no hydrogen bonds between unlike species, so NH3 and H2O are hindered too much. In 5678 of our rev-vdW-DF2 calculations of a fragment or a saddle in a layer of another, made after this rule was chosen, the mean rise was 0.52 eV, and 0.80 eV by this rule, whose mean error was 0.50 eV (77% of the rises' mean size). 40% of those layers were of O, CO, Cl or F, and 75% on pure metals. A full layer can jam, since a step's products need their whole size in it, which can give a false lack of growth. Growth can be very sensitive to those sizes: making one residue 7% smaller cut one cycle's a hundredfold, and giving fragments that differ only in H their own sizes, in place of one, moved some onsets by over 200 K, in several functionals alike. The model also assumes that H crowds only H, that bare metal atoms crowd only each other, that a co-reactant's own O, N, halogen, Si, B, Al or Zn species crowd only each other (but for O beside a halide or oxide precursor), and that all the rest crowd each other. In DFT's layers those groups do crowd each other. The assumption stands in for a real layer's defects and for reactions on top of it, so the groups' amounts can add up to more than a real face holds. One further run has a single group. Where a layer was calculated in two cells, and its lone fragment binds more strongly in the wider one than in the narrower, that gain is left out, as is any smaller repulsion."}, "checks_against_measurements": ["This model missed our pass mark against published processes (70% of each outcome right, and temperatures within 50 K, better than guessing their median and 75% in order). So did an earlier version, whose cases guided its changes. It ran at its own doses, on flat faces, and is fitted to no case, but wasn't built blind to any. Growth counted, self-limited or not, at any temperature that the paper tried, unless one foreign solid stayed favoured. The figures are rev-vdW-DF2's. Its new cases are too few for a pass. Of 6 processes that grew the metal, it grew it in 3, but all of those are just old cases with one more dose. In 6 that grew an oxide or a nitride, it grew no metal, but nothing else either. For 7 precursors, its temperatures of decomposition were a mean 219 K from the published ones (42% of the absolute temperature; +162 K with its sign), or 120 K (23%; +40 K) if their carbon can become graphite, against 85 K for guessing their median. Many of the published ones are only upper bounds, and one is disputed. On the old cases, which are no test of the changes, it grew the metal in 19 of the 24 that did (RPBE in 4, and rev-vdW-DF2 in 2 if every adsorbate crowds every other), and wrongly in 3 of the 11 that didn't. It was off by 78 K (16%; +58 K) in 18 lowest reported temperatures of growth, against 47 K for guessing, and by 267 K (50%; +255 K) in 8 of decomposition, or 126 K (24%; +37 K) with graphite, against 86 K. Temperatures outside 50 to 650 °C count as those ends, and without graphite 9 of the 15 precursors didn't decompose below 650 °C. Most of the processes that grew the metal burn the ligands of Ru, Rh or Ir, and none confirms the model's growth from a chloride, or of a silicide or an aluminide.", "Against the tabulated enthalpies of 26 whole reactions of 12 precursors (halides, carbonyls and RuO₄), for each molecule of precursor, the mean absolute error was 1.57 eV (47% of the mean size) in rev-vdW-DF2, 1.59 (47%) in r²SCAN+rVV10, 1.94 (57%) in optB88-vdW and 1.76 (52%) in RPBE. Every one was too far uphill in every method, so the methods' spread doesn't show this error. VASP repeated three of them in all but RPBE, and was a further 0.05 to 0.36 eV uphill (2% to 13% of the error). In rev-vdW-DF2, 93 differences between them of over 0.3 eV (5.1 on average) were 15% off, and 95% had the right sign. So rev-vdW-DF2 missed our pass mark (0.5 eV and 15%). For 3 that burn two precursors' ligands, the mean absolute error was 5.53 eV (8.9% of the mean size) in rev-vdW-DF2, 4.46 (7.1%) in r²SCAN+rVV10, 5.67 (9.1%) in optB88-vdW and 4.88 (7.8%) in RPBE. So rev-vdW-DF2 missed our pass mark (the same).", "Against 15 barriers of small molecules on Ru, Rh, Ir and NiAl, derived from measurements (three are those of functionals that match molecular beams, one of them RPBE), the mean absolute error was 0.41 eV (46% of the mean size) in rev-vdW-DF2, 0.50 (55%) in r²SCAN+rVV10, 0.35 (39%) in optB88-vdW and 0.16 (18%) in RPBE. On average rev-vdW-DF2 put the 7 from the gas 0.56 eV (77%) too low, the 5 splittings on the surface 0.29 eV (31%) too low and the 3 recombinations 0.28 eV (22%) too high. In rev-vdW-DF2, 29 differences between them of over 0.2 eV (0.87 on average) were 58% off, and 86% had the right sign. So rev-vdW-DF2 missed our pass mark (0.2 eV and 25%, with differences under 50% off and 85% right in sign). RPBE met it. Trends between faces are barely tested. No measured case had a halogen, a precursor or a large ligand, or was on Mo or a silicide.", "Against 9 binding energies of H, O and small molecules on Ru, Rh and Ir, derived from measurements, the mean absolute error was 0.33 eV (29% of the mean size) in rev-vdW-DF2, 0.49 (43%) in r²SCAN+rVV10, 0.33 (29%) in optB88-vdW and 0.29 (25%) in RPBE. In rev-vdW-DF2, all of them were too strong. RPBE's error is mostly that of NH₃ and two alkanes, which it binds too weakly or not at all. In rev-vdW-DF2, 7 differences between them of over 0.2 eV (0.61 on average) were 25% off, and 100% had the right sign. So rev-vdW-DF2 missed our pass mark (0.2 eV and 25%, with differences under 50% off and 85% right in sign). Trends between faces are barely tested. No measured case had a halogen, a precursor or a large ligand, or was on Mo or a compound."], "this_network": {"fragments": 63, "steps": {"with a saddle": 83, "with an estimated top": 2}, "layers": 10}, "how_steps_are_given": "Each functional's list is the reaction energy and the barrier (electronic, in eV), and log10 of the rate constant per second at 200, 300 and 400 °C. All are for the bare face, and count from reactants that lie apart, so crowding changes them. A rate is the constant times each reactant's coverage, and a landing's is for one site at its dose's pressure. The bonds and the prefactor are rev-vdW-DF2's, and the prefactor goes with the electronic barrier at 300 °C. The lists of fastest steps rank only scissions, chosen transfers and desorption, and not additions or most other reverse steps, which may be faster.", "cycle": {"simulation": "rev-vdW-DF2's at 325 °C", "outcome": "unlimited growth, with solid C favoured", "its last cycle's balance for each Mo atom, to two figures, without traces but with side reactions, which an endless supply of gas can make huge": "Mo(CO)6(g) → Mo(s) + 6 CO(g)", "route": "One closed route along that cycle's net flows, for one unit of Mo. Others run beside it, so its net reaction needn't be the balance. On balance this route takes up no chd.", "net": {"reaction": "Mo(CO)6(g) → Mo(s) + 6 CO(g)", "electronic energy, and free energy at 200, 300 and 400 °C with each gas at 1 bar, in eV": {"rev-vdW-DF2": [5.08, 1.32, 0.61, -0.1], "r²SCAN+rVV10": [5.26, 1.5, 0.79, 0.09], "optB88-vdW": [5.06, 1.31, 0.59, -0.11], "RPBE": [4.55, 0.79, 0.07, -0.63]}, "agreement": "The functionals agree on the sign at 300 °C, where they differ by up to 0.72 eV, or 140% of its mean size.", "by_other_methods": {"about": "Enthalpy at 298 K, partly from measurement. The gases and the solid's free atoms are in each method, in Gaussians, with rev-vdW-DF2's vibrations. The atoms condense by their elements' measured enthalpies of sublimation (CRC Handbook, 2000), and a compound forms from its elements in rev-vdW-DF2. It has no spin–orbit coupling, whose lowering of a heavy atom would put deposition further downhill. No rate or simulation uses it. Against the tabulated enthalpies of 12 reductions of gaseous halides and oxides by H₂, the mean absolute error was 0.46 eV (20% of the mean size) in ωB97M-V, 0.55 (23%) in ωB97M(2) and 0.35 (15%) in CCSD(T). So ωB97M-V missed our pass mark (0.5 eV and 15%). On the 26 reactions by which the slabs' methods were checked, the mean absolute error was 0.72 eV (21% of the mean size) in ωB97M-V, 0.85 (25%) in ωB97M(2) and 0.32 (9.4%) in CCSD(T). On the 3 that burn ligands, the mean absolute error was 1.68 eV (2.7% of the mean size) in ωB97M-V, 1.68 (2.7%) in ωB97M(2) and 0.32 (2.1%) in CCSD(T) (on the 1 that gave a value). No scored case had Rh or Ir.", "enthalpy_at_25_°C_eV": {"CCSD(T)": 2.57, "ωB97M-V": 2.15, "ωB97M(2)": 3.05}}}, "doses": [{"dose": "Mo(CO)6", "sum": "Mo(CO)6(g) → Mo(s) + 6 CO(g)", "steps": [{"step": "Mo(CO)6(g) → Mo(CO)6*", "rev-vdW-DF2": [-4.69, 0.0, 3.7, 3.7, 3.6], "r²SCAN+rVV10": [-5.26, 0.0, 3.7, 3.7, 3.6], "optB88-vdW": [-4.4, 0.0, 3.7, 3.7, 3.6], "RPBE": [-2.05, 0.0, 3.7, 3.7, 3.6]}, {"step": "Mo(CO)6* → Mo(CO)5* + CO*", "rev-vdW-DF2": [-1.43, 0.08, 11.8, 12.0, 12.1], "r²SCAN+rVV10": [-1.57, 0.11, 11.6, 11.8, 11.9], "optB88-vdW": [-1.34, 0.03, 12.4, 12.5, 12.5], "RPBE": [-1.26, 0.0, 13.0, 13.1, 13.1], "bonds_at_the_saddle": "Mo–C 2.73 Å", "log10_prefactor": 12.7}, {"step": "Mo(CO)5* → Mo(CO)4* + CO*", "rev-vdW-DF2": [-0.79, 0.39, 8.1, 8.9, 9.4], "r²SCAN+rVV10": [-1.03, 0.36, 8.5, 9.2, 9.7], "optB88-vdW": [-0.76, 0.36, 8.4, 9.1, 9.6], "RPBE": [-0.68, 0.33, 8.8, 9.5, 9.9], "bonds_at_the_saddle": "Mo–C 3.11 Å", "log10_prefactor": 12.3}, {"step": "Mo(CO)4* → Mo(CO)3* + CO*", "rev-vdW-DF2": [0.22, 0.37, 8.9, 9.6, 10.1], "r²SCAN+rVV10": [0.22, 0.4, 8.6, 9.3, 9.9], "optB88-vdW": [0.22, 0.32, 9.4, 10.0, 10.5], "RPBE": [0.12, 0.19, 10.8, 11.2, 11.4], "bonds_at_the_saddle": "Mo–C 3.47 Å", "log10_prefactor": 12.9}, {"step": "Mo(CO)3* → Mo(CO)2* + CO*", "rev-vdW-DF2": [0.35, 0.42, 8.8, 9.6, 10.2], "r²SCAN+rVV10": [0.37, 0.45, 8.4, 9.3, 9.9], "optB88-vdW": [0.32, 0.38, 9.2, 9.9, 10.4], "RPBE": [0.21, 0.29, 10.2, 10.7, 11.1], "bonds_at_the_saddle": "Mo–C 2.82 Å", "log10_prefactor": 13.3}, {"step": "Mo(CO)2* → Mo(CO)* + CO*", "rev-vdW-DF2": [0.5, 0.5, 8.6, 9.3, 9.9], "r²SCAN+rVV10": [0.55, 0.55, 8.2, 9.3, 9.9], "optB88-vdW": [0.44, 0.44, 9.0, 9.7, 10.2], "RPBE": [0.39, 0.39, 8.8, 9.6, 10.1], "bonds_at_the_saddle": "Mo–C 3.05 Å", "log10_prefactor": 13.7}, {"step": "Mo(CO)* → Mo* + CO*", "rev-vdW-DF2": [0.2, 0.2, 11.1, 11.5, 11.8], "r²SCAN+rVV10": [0.17, 0.2, 10.9, 11.4, 11.7], "optB88-vdW": [0.16, 0.16, 11.9, 12.1, 12.3], "RPBE": [0.12, 0.12, 12.6, 12.9, 13.1], "bonds_at_the_saddle": "Mo–C 2.77 Å", "log10_prefactor": 13.3}, {"step": "CO* → CO(g)", "times": "6", "rev-vdW-DF2": [1.97, 1.97, -4.7, -1.1, 1.4], "r²SCAN+rVV10": [2.17, 2.17, -6.7, -2.8, -0.1], "optB88-vdW": [1.91, 1.91, -4.0, -0.5, 1.8], "RPBE": [1.45, 1.45, 0.9, 3.5, 5.3], "log10_prefactor": 16.2}, {"step": "Mo* → Mo(s)", "reaction_energy_eV": {"rev-vdW-DF2": -1.12, "r²SCAN+rVV10": -1.18, "optB88-vdW": -1.03, "RPBE": -0.99}}]}]}, "competing_reactions": {"fastest_steps_of_each_reactant_and_ligand": {"Mo(CO)6*": [{"step": "Mo(CO)6* → Mo(CO)5* + CO*", "values": "as above"}, {"step": "Mo(CO)6* → Mo(CO)6(g)", "rev-vdW-DF2": [4.69, 4.69, -30.9, -22.1, -16.0], "r²SCAN+rVV10": [5.26, 5.26, -37.0, -27.2, -20.3], "optB88-vdW": [4.4, 4.4, -27.9, -19.6, -13.8], "RPBE": [2.05, 2.05, -2.9, 1.0, 3.8], "log10_prefactor": 19.1}], "chd*": [{"step": "chd* → cyclo[CH2CHCHCHCHCH]* + H*", "rev-vdW-DF2": [-0.6, 0.24, 11.7, 12.0, 12.2], "r²SCAN+rVV10": [-0.64, 0.27, 11.3, 11.7, 11.9], "optB88-vdW": [-0.58, 0.27, 11.3, 11.7, 11.9], "RPBE": [-0.53, 0.29, 11.2, 11.5, 11.8], "bonds_at_the_saddle": "C–H 1.52 Å", "log10_prefactor": 14.1}, {"step": "chd* → chd(g)", "rev-vdW-DF2": [2.67, 2.67, -10.8, -5.8, -2.3], "r²SCAN+rVV10": [3.04, 3.04, -14.8, -9.1, -5.1], "optB88-vdW": [2.45, 2.45, -8.4, -3.8, -0.6], "RPBE": [1.0, 1.0, 7.0, 8.9, 10.2], "log10_prefactor": 17.7}], "CO*": [{"step": "CO* → C* + O*", "rev-vdW-DF2": [-1.73, 0.83, 3.9, 5.4, 6.4], "r²SCAN+rVV10": [-1.88, 0.9, 3.1, 4.7, 5.8], "optB88-vdW": [-1.71, 0.82, 4.0, 5.4, 6.4], "RPBE": [-1.4, 1.03, 1.8, 3.6, 4.9], "bonds_at_the_saddle": "C–O 1.88 Å", "log10_prefactor": 12.7}, {"step": "CO* → CO(g)", "values": "as above"}]}, "the_precursor_alone": {"about": "One dose and purge of the precursor on the clean face at 400 °C, in rev-vdW-DF2's simulation.", "gases_given_off_less_taken_up_per_nm2": {"CO(g)": 100000, "Mo(CO)6(g)": -17000, "CO2(g)": 0.017}, "left_on_each_nm2": {"O*": 7.1, "C2*": 3.3, "C*": 0.6}, "one_of_its_routes": "Mo(CO)6(g) → Mo(s) + 6 CO(g)", "steps": [{"step": "Mo(CO)6(g) → Mo(CO)6*", "values": "as above"}, {"step": "Mo(CO)6* → Mo(CO)5* + CO*", "values": "as above"}, {"step": "Mo(CO)5* → Mo(CO)4* + CO*", "values": "as above"}, {"step": "Mo(CO)4* → Mo(CO)3* + CO*", "values": "as above"}, {"step": "Mo(CO)3* → Mo(CO)2* + CO*", "values": "as above"}, {"step": "Mo(CO)2* → Mo(CO)* + CO*", "values": "as above"}, {"step": "Mo(CO)* → Mo* + CO*", "values": "as above"}, {"step": "CO* → CO(g)", "times": "6", "values": "as above"}, {"step": "Mo* → Mo(s)", "values": "as above"}]}, "by_thermodynamics": {"about": "Each reactant's most favourable overall reaction by itself or with the film, whatever its rate, among the calculated solids and this network's gases, by rev-vdW-DF2's free energy at 300 °C.", "Mo(CO)6": {"reaction": "14 Mo(s) + Mo(CO)6(g) → 6 Mo2C(s) + 3 MoO2(s)", "electronic energy, and free energy at 200, 300 and 400 °C with each gas at 1 bar, in eV": {"rev-vdW-DF2": [-12.88, -11.18, -10.78, -10.4], "r²SCAN+rVV10": [-13.41, -11.72, -11.31, -10.93], "optB88-vdW": [-13.02, -11.33, -10.93, -10.54], "RPBE": [-7.84, -6.15, -5.75, -5.36]}, "agreement": "The functionals agree on the sign at 300 °C, where they differ by up to 5.56 eV, or 57% of its mean size."}, "chd": {"reaction": "12 Mo(s) + chd(g) → 6 Mo2C(s) + 4 H2(g)", "electronic energy, and free energy at 200, 300 and 400 °C with each gas at 1 bar, in eV": {"rev-vdW-DF2": [-3.73, -6.25, -6.57, -6.91], "r²SCAN+rVV10": [-3.1, -5.63, -5.95, -6.29], "optB88-vdW": [-3.42, -5.94, -6.26, -6.61], "RPBE": [-1.94, -4.47, -4.79, -5.13]}, "agreement": "The functionals agree on the sign at 300 °C, where they differ by up to 1.78 eV, or 30% of its mean size."}}, "decomposition_in_the_gas": {"method": "Single points in Gaussian bases in our DFT code, on PBE0-D3(BJ) structures, for the single steps that a search with the learned potential OrbMol-v2 found likeliest. Saddles have transition-state theory's rates, and bonds that break without one a ceiling, from rejoining at every collision. The rates are for 10 Pa of the vapour in 100 Pa of N2, and are forward ones alone, so less is lost where the products rejoin. Surfaces, chains and routes of several steps aren't counted, and can be far faster. Against 5 measured rates of silanes' and aluminium alkyls' eliminations at high pressure, the rates were off by a mean factor of 18.1 in ωB97M-V, 19.8 in PBE0-D3(BJ) and 86.0 in r²SCAN-D4. As free-energy barriers, in ωB97M-V, 8 differences between them of over 0.2 eV (0.68 on average) were 29% off, and 100% had the right sign. So ωB97M-V missed our pass mark (tenfold, with differences under 50% off and 85% right in sign). No transition metal's rate was checked, nor the slowing at low pressure. These rates aren't in the simulation.", "Mo(CO)6": {"fastest_at_400_°C": "Mo(CO)6 → Mo(CO)5 + CO", "log10 of a ceiling on the calculated channels' forward rate per second at 200, 300 and 400 °C": {"ωB97M-V": [1.6, 4.4, 5.6], "PBE0-D3(BJ)": [0.0, 3.2, 5.1], "r²SCAN-D4": [0.0, 3.2, 5.1], "ωB97M(2)": [0.3, 3.5, 5.2], "CCSD(T)": [1.2, 4.1, 5.5]}}, "chd": {"fastest_at_400_°C": "chd → cyclo[CH2CHCHCHCHCH] + H", "doubts": ["A molecule with a ring or a multiple bond often falls apart fastest by a shift of hydrogen, a retro-ene step or its ring's opening, which the total lacks."], "log10 of a ceiling on the calculated channels' forward rate per second at 200, 300 and 400 °C": {"ωB97M-V": [-17.9, -11.9, -7.6], "PBE0-D3(BJ)": [-15.8, -10.2, -6.2], "r²SCAN-D4": [-14.8, -9.3, -5.4], "ωB97M(2)": [-18.4, -12.3, -7.9], "CCSD(T)": [-18.5, -12.3, -8.0]}}}}, "simulated_growth": {"about": "Simulated every 25 °C. Growth is the metal's atoms a nm² in the last cycle, and counts from 0.15. It's unlimited, as in chemical vapour deposition, if it's over 30 or if a dose of the precursor by itself still deposits over a quarter as much after 200 to 1,900 s of it, on the shared steps, which lack any traps or routes that this cycle's add. That deposit may then still be changing, by tenfold or more. What one reactant deposits otherwise is named at about that share, and etching is a net loss of the metal. Such rates assume an endless supply of gas. Self-limited growth needn't be saturated, since the cycle may clear the residues that stop a reactant by itself. A window is where growth is self-limited, the metal's share of the deposit is within 9 at.% of the film's, the precursor doesn't go on depositing with its residues, and no foreign solid is named. One is named only if it's favoured at the end of every dose (in unlimited growth, of the precursor's), among the elements and the incomplete set of compounds, nearly all binary, that were calculated. The face also has to hold over one atom a nm² of each of its foreign elements, even if only in whole ligands, so a solid may be favoured within a window too. Of several, the one that gains most for each of its atoms is named, though another may be more stable. All four functionals put every checked deposition from a halide, a carbonyl or RuO4 too far uphill, by about half of its enthalpy's mean size, so a lack of growth, or etching, may be false even where they agree.", "doubt": "The precursor's carbon has no sink in the model's main runs, so any that stays shuts the face, and limits the growth by assumption. A lack of deposition by the precursor alone, or a window's upper end, is therefore no sign that it's stable. In the other limit, if its carbon can also become graphite with no barrier, which may be too easy, the precursor alone first goes on depositing at 125 °C in rev-vdW-DF2. Only bare C atoms and chains become graphite, so any other fragments can jam the face, and delay that by over 100 K. At 300 °C in rev-vdW-DF2; 350 °C in r²SCAN+rVV10, where no growth is given, Mo starts to deposit within 200 more cycles, though perhaps not as the pure film. A functional was run so long at one temperature at most, so growth may start late at others too.", "rev-vdW-DF2": {"°C": [100, 150, 200, 250, 300, 350, 400], "Mo in a cycle": [0.043, 0, 0, 0, 0, 1600, 3000], "Mo from the precursor alone, with no sink for its carbon": [0.036, 1.8, 47, 840, 240, 1100, 2200], "the same if its residues can form solids": [0.04, 1.9, 55, 1000, 10000, 270, 140], "Mo from the precursor alone, if its residues can form solids, and its carbon graphite, with no barrier": [0.04, 1.9, 55, 1000, 10000, 270, 140], "still_changing_in_the_last_cycle": "125, 450 and 525 to 650 °C", "earlier_cycles_that_did_grow_where_the_last_doesn't,_if_ten_or_more": {"125 °C": 40, "150 °C": 14}, "C left in broken ligands by its first dose": [0, 0.16, 3.0, 4.6, 4.6, 4.5, 7.1], "at_300_°C_where_the_cycles_give_no_growth": {"left_on_each_nm2": {"C2*": 4.6, "O*": 4.6, "C*": 0.46}, "Mo in a cycle, as the mean of the last 20 of 200 more": 250, "most_limiting_step": "C2* + O* → CCO*, in the dose and purge of chd. Its barrier on the bare face is 2.70 eV. Made ten times faster both ways, it raises the growth a few cycles later from 1.6e-06 to 0.0016, the most of 16 tried that pile up no residue. Over the last 20 of 200 more cycles the mean growth is 3.8e+02 with that haste, and 2.5e+02 without."}}, "r²SCAN+rVV10": {"°C": [100, 150, 200, 250, 300, 350, 400], "Mo in a cycle": [0, 0.054, 0, 0, 0, 0, 1400], "Mo from the precursor alone, with no sink for its carbon": [0, 0.18, 5.0, 79, 850, 210, 1100], "the same if its residues can form solids": [0, 0.18, 5.0, 94, 1300, 9800, 1600], "Mo from the precursor alone, if its residues can form solids, and its carbon graphite, with no barrier": [0, 0.18, 5.0, 94, 1300, 9800, 1600], "still_changing_in_the_last_cycle": "500 and 550 to 650 °C", "earlier_cycles_that_did_grow_where_the_last_doesn't,_if_ten_or_more": {"150 °C": 39, "175 °C": 31, "200 °C": 20}, "C left in broken ligands by its first dose": [0, 0.096, 0.3, 2.7, 4.6, 4.5, 4.4], "at_350_°C_where_the_cycles_give_no_growth": {"left_on_each_nm2": {"C2*": 4.7, "O*": 4.4, "C*": 0.25, "cyclo[CCCHCHCHCH]*": 0.092}, "Mo in a cycle, as the mean of the last 20 of 200 more": 350}}, "optB88-vdW": {"°C": [100, 150, 200, 250, 300, 350, 400], "Mo in a cycle": [0.11, 0, 73, 1200, 460, 2100, 4100], "Mo from the precursor alone, with no sink for its carbon": [0.1, 6.4, 170, 2700, 240, 1300, 2600], "Mo from the precursor alone, if its residues can form solids, and its carbon graphite, with no barrier": [0.1, 6.8, 180, 3000, 100, 32, 11], "still_changing_in_the_last_cycle": "125 to 150, 250 to 275, 475 and 625 to 650 °C", "earlier_cycles_that_did_grow_where_the_last_doesn't,_if_ten_or_more": {"150 °C": 87, "175 °C": 15}, "C left in broken ligands by its first dose": [0, 0.42, 4.6, 4.6, 4.5, 7.0, 7.1], "at_100_°C_where_the_cycles_give_no_growth": {"left_on_each_nm2": {"H*": 11, "Mo(CO)4*": 2.0, "O*": 0.62, "C*": 0.21}, "most_limiting_step": "CO* → CO(g), in the dose and purge of Mo(CO)6. Its barrier on the bare face is 1.91 eV. Made ten times faster both ways, it raises the growth a few cycles later from 0.11 to 0.49, the most of 12 tried that pile up no residue. Over the last 20 of 200 more cycles the mean growth is 0.47 with that haste, and 0.11 without."}}, "RPBE": {"°C": [100, 150, 200, 250, 300, 350, 400], "Mo in a cycle": [84, 1900, 2400, 740, 380, 220, 210], "Mo from the precursor alone, with no sink for its carbon": [84, 1900, 130, 87, 83, 51, 91], "Mo from the precursor alone, if its residues can form solids, and its carbon graphite, with no barrier": [88, 1900, 140, 45, 22, 12, 7.6], "still_changing_in_the_last_cycle": "200 to 400 and 575 to 650 °C", "C left in broken ligands by its first dose": [0.14, 2.7, 2.3, 3.9, 3.9, 3.6, 3.5]}, "rev-vdW-DF2, if every adsorbate crowds every other": {"50 to 100 °C": "no growth of Mo, with solid MoC favoured", "125 to 175 °C": "unlimited growth, with solid C favoured", "200 to 250 °C": "no growth of Mo, with solid C favoured", "275 to 300 °C": "unlimited growth, with solid C favoured; the precursor by itself deposits more if its residues can form Mo2C", "325 to 650 °C": "unlimited growth, with solid C favoured"}}, "one_simulated_cycle": {"about": "Cycle 100 of rev-vdW-DF2's simulation at 325 °C, on each nm². Only the largest amounts are given.", "doses": [{"dose": "Mo(CO)6", "gases_given_off_less_taken_up": {"CO(g)": 6000, "Mo(CO)6(g)": -1000}, "left_after_its_purge": {"O*": 4.6, "C2*": 4.6, "C*": 0.52}}, {"dose": "chd", "gases_given_off_less_taken_up": {"chd(g)": -0.18, "C6H6(g)": 0.18, "H2(g)": 0.18}, "left_after_its_purge": {"O*": 4.6, "C2*": 4.6, "C*": 0.52}}]}, "simulated_window_up_to_400_°C": {"rev-vdW-DF2": "none", "r²SCAN+rVV10": "none", "optB88-vdW": "none", "RPBE": "none", "agreement": "No functional has one.", "rev-vdW-DF2, if every adsorbate crowds every other": "none"}}